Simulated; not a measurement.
{"formula": "BaTi(BO3)2", "space_group": "R-3", "property": "point defect", "of": {"defect": "Be on B's site"}, "method": {"name": "HSE06 supercell at one k-point, with the atoms held where r²SCAN left them after a search in PBEsol, and corrected for its size", "program": "VASP 6.6.1, with our DFT code for the band gap and the permittivities, and pydefect 0.10.1 for the correction", "known_error": "Only two deep acceptors' levels were checked, which were 0.06 and 0.13 eV deeper than measured; it binds localised holes less deeply than our study in r²SCAN, by up to 2 eV in the widest gaps."}, "notes": ["Charges from +3 to −1 were calculated, in a supercell of 80 atoms whose images lie 10.1 Å apart. There, at one mean-value k-point, away from Γ, VASP relaxed 14 defect structures with PBEsol, and then, with r²SCAN, the best at each charge that the defect held. A relaxation stops, often at its first step in the second functional, once it is predicted to gain under 4 meV more in the first or 8 meV in the second, and that gain is counted. One that runs out of steps may have up to 50 meV left. The size correction (after Kumagai and Oba) uses a static permittivity of 15.0 to 17.6 by axis.", "This Be has no valence electron left to give once the defect's charge is −1, so at +1 the further holes are on the host's atoms. Only the nearest neighbours are listed, so longer bonds may be left out.", "In such a compound of Ti, HSE06's gap may be too wide as well as too narrow, and the levels' depths err with it.", "The remaining notes are on the crystal's structure and ground state.", "The gap in r²SCAN is typically 20 to 30% too narrow, by our tests."], "caution": "Some of these results are doubtful; see the notes after them.", "structure": {"cell": {"a": 5.039, "c": 16.418}, "sites": [["Ba", "3a", 0, 0, 0], ["Ti", "3b", 0, 0, 0.5], ["B", "6c", 0, 0, 0.2339], ["O", "18f", 0.0239, 0.4671, 0.9035]], "relaxed_in": "r²SCAN", "starting_structure": "a measured one from the Crystallography Open Database"}, "values": {"host_band_gap_eV": 4.24, "stable_charges": null, "transition_levels": [{"charges": "+2/+1", "above_valence_band_eV": null, "below_conduction_band_eV": null}, {"charges": "+1/-1", "above_valence_band_eV": null, "below_conduction_band_eV": null}]}, "ground_state": {"method": "r²SCAN", "program": "our DFT code", "energy_above_hull_meV_per_atom": 0, "magnetic_order": "none"}, "notes_on_the_results": {"notes": ["The perfect crystal gains by a distortion that a defect or a carrier set off in another calculation, so it is probably unstable at 0 K, and these numbers are for the undistorted form.", "VASP then ran HSE06 on four of the defect's structures and on the perfect cell, with the atoms held. Those are the states that were stable in r²SCAN or might become so, and the hybrid hasn't tested any other charge. The valence-band top is the perfect cell's highest level, moved by r²SCAN's step from its k-point to the true top, and the gap of 4.2 eV is HSE06's by our DFT code.", "As the Fermi level rises through the gap, the defect's charge seems to go from +2 to +1, then −1. (+2/+1) isn't settled, and came out 0.77 eV above the valence-band top and 3.47 eV below the conduction-band bottom. (+1/−1) isn't settled: at a charge of 0, the study in r²SCAN, with self-interaction taken out, traps its hole, and the hybrid binds it less than that study does, and by under 0.6 eV if at all, on a structure from that study. Whatever that state's energy, the charges +1 and −1 cross 0.88 eV above the valence-band top and 3.36 eV below the conduction-band bottom, so the acceptor level is at least that deep. The charge of +1 may not be stable at all, since the state at a charge of 0 may lie lower.", "Counting from the valence-band top, the study from r²SCAN's energies, in the same gap, has (+2/0) unsettled at 0.71 eV; (0/−1) at 1.04 eV. That study's energy at a charge of 0 isn't plain r²SCAN's, whose self-interaction tends to spread a carrier. The trapped hole's energy is taken from its orbital, as calculated in the same structure without that carrier.", "At a charge of −1, it has 3 O at 1.51 Å, where B had 3 O at 1.37 Å. At a charge of +1, it has 4 O at 1.51 to 1.65 Å, where B had 3 O at 1.37 Å, and lies 0.9 Å off the site, and 2 O atoms have moved 0.8 to 0.9 Å off their sites, and two O have formed a bond of 1.52 Å. At a charge of +2, with one unpaired electron and 86% of the atoms' spin on two O, it has 4 O at 1.49 to 1.71 Å, where B had 3 O at 1.37 Å, and lies 1.0 Å off the site, and 3 O atoms have moved 0.8 to 0.9 Å off their sites, and two O have formed a bond of 1.37 Å.", "At a charge of +2, HSE06 leaves a force of 1.6 eV/Å, net of any in the perfect cell, on an atom, so that state might gain up to some tenths of an eV by relaxing. With self-interaction taken out, the study in r²SCAN traps a hole 1.04 eV from the valence-band top, at a charge of 0. Methods can differ by half an eV or more on such a carrier, even on one structure.", "These further numbers aren't settled. A state at a charge of 0 isn't counted, since a carrier is bound less than in r²SCAN with its self-interaction taken out. If it is counted, then by HSE06's own states, at +2, +1, 0 and −1, the metastable (0/−1) lies 0.52 eV above the valence-band top."]}, "run_times": {"this_property": ["Our DFT code, r²SCAN single point (10 atoms, 81 k-points): 4 s on 4 vCPUs (Intel Xeon 6975P-C).", "Our DFT code, HSE06 single point with band energies (10 atoms, 81 k-points, bands at 1 k-point): 4.9 min on 16 vCPUs (AMD EPYC).", "Our DFT code, r²SCAN single point with band energies (10 atoms, 196 k-points, bands at 4 k-points): 7 s on 4 vCPUs (AMD EPYC).", "Our DFT code, r²SCAN DFPT Γ-point phonons, permittivity and Born charges with their ground state (10 atoms, 162 k-points, further k-points of its own for the field's response): 4 s on one H100 GPU.", "pydefect, finite-size charge corrections, 23 runs: 2 to 4 s each on 4 vCPUs, summing to 53 s.", "Its runs, timed or not, include those on the perfect crystal, and the semilocal search for the defect's structures."]}}